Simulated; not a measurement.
{"formula": "La3O4At", "space_group": "P4/mmm", "property": "effective masses", "method": {"name": "r²SCAN without spin–orbit coupling or phonons, as the bare bands' conductivity masses, averaged over each edge's carriers at 300 K", "program": "The DFT code and BoltzTraP2 26.3.1", "known_error": "Without spin–orbit coupling, masses in compounds of Tl, Pb, Bi, Po or At can be far off, and in our tests on two lead chalcogenides were about four times the measured ones or more."}, "notes": ["A carrier's mass is the harmonic mean over directions.", "The distance to the next band is the least at one k-point, among the states within 0.1 eV of the edge.", "Spin–orbit coupling on its heavy atoms can change the masses markedly.", "Values are capped at 50 mₑ. A heavier mass is only rough, and the interpolation's noise can make it far too light.", "The remaining notes are on the crystal's structure and ground state.", "Nearly all the compounds of At from which the hull is built are copies of like elements' compounds, so a missing competing phase is likelier than usual.", "Spin–orbit coupling, left out unless a result names it, is strong in At. In our r²SCAN tests it raised four astatides' formation energies by 0.2 eV per At atom, lowered KAtF₄'s by as much, and narrowed the astatides' gaps by up to 0.9 eV.", "The gap in r²SCAN is typically 20 to 30% too narrow, by our tests.", "With spin–orbit coupling a gap in r²SCAN is usually too narrow, so it needn't be nearer the real one than the gap without."], "caution": "Some of these results are doubtful; see the notes after them.", "values": {"electron_mass_mₑ": 1.3, "electron_masses_by_direction_mₑ": {"in the ab plane": 1.3, "along c": 1.3}, "electron_density_of_states_mass_mₑ": 1.4, "effective_density_of_conduction_states_at_300_K_per_cm3": 4.1e+19, "conduction_bottom_at": "M", "distance_to_the_next_conduction_band_eV": 0.84, "hole_mass_mₑ": 2.8, "hole_masses_by_direction_mₑ": {"in the ab plane": 1.9, "along c": "over 50"}, "hole_density_of_states_mass_mₑ": 5.9, "effective_density_of_valence_states_at_300_K_per_cm3": 3.6e+20, "valence_top_at": "A", "distance_to_the_next_valence_band_eV": 0.02}, "structure": {"cell": {"a": 4.161, "c": 9.948}, "sites": [["La", "1a", 0, 0, 0], ["La", "2h", 0.5, 0.5, 0.2487], ["O", "4i", 0, 0.5, 0.1481], ["At", "1b", 0, 0, 0.5]], "relaxed_in": "r²SCAN", "starting_structure": "a guess, made by putting other elements into another crystal's structure, with its cell estimated from like compounds, by learned potentials and a fit to DFT's volumes"}, "ground_state": {"method": "r²SCAN", "program": "dft", "energy_above_hull_meV_per_atom": 0, "magnetic_order": "none"}, "notes_on_the_results": {"notes": ["The valence band comes within 0.02 eV of its top at M too.", "Holes, whose edge lies at A: 1.90 mₑ in the ab plane and 290 along c, with a harmonic mean of 2.84. Their band comes within 0.02 eV of that edge at M, where the gap counts as direct. Their density-of-states mass, with all bands and valleys, is 5.88 mₑ. At the edge's own wavevector, the next band lies 0.30 eV lower. Among the states within 0.1 eV of the edge, that vertical distance falls to about 0.02 eV.", "HSE06 puts the conduction bottom at Γ, so the electrons' masses may differ from these.", "HSE06 puts the valence top at X, so the holes' masses may differ from these.", "With spin–orbit coupling the valence top is at Z, so the holes' masses may differ from these."]}, "run_times": {"this_property": ["r²SCAN single point with band energies, 3 runs (8 atoms, 64 k-points): from 11 s (bands at 1 k-point) to 18 s (bands at 40 k-points) on 4 vCPUs (Intel Xeon), summing to 46 s.", "r²SCAN single point with band energies, 4 runs (8 atoms, 64 k-points): from 10 s (bands at 250 k-points) to 20 s (bands at 320 k-points) on 16 vCPUs (Intel Xeon), summing to 59 s.", "BoltzTraP2, band interpolation and Boltzmann transport (8 atoms, 5 bands, 512 irreducible k-points): 17 s on 4 vCPUs (AMD EPYC).", "Together these used 20 vCPU-minutes."]}}